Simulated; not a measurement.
{"material": "amorphous Ge₂₉As₂₆Se₃₀Te₁₅", "family": "selector and phase-change alloys", "design": {"base": "Se", "second": "Te", "second_percent": 15, "third": "Ge", "third_percent": 29, "fourth": "As", "fourth_percent": 26}, "nominal_atomic_percent": {"As": 26.0, "Ge": 29.0, "Se": 30.0, "Te": 15.0}, "method": "One cell of this glass, which learned potentials quenched from the melt and DFT then relaxed. One cell's values scatter about the glass's. The melts were cooled under a load, which was chosen to bring six trial glasses near their measured densities. So fast a quench leaves more disorder than a real glass has, and the composition may really crystallise or unmix. VASP then calculated the cells in r²SCAN+rVV10 at one k-point, without spin. A cell counts as relaxed if no force is over 0.15 eV/Å. A learned potential proposes how the ions follow a strain or a field, and directions in which it slides are pinned. That can leave one cell's modulus a fifth too high. The moduli are Voigt's averages, an upper bound. Neighbours are counted within 0.4 Å of the sum of their covalent radii but not across four-membered rings, and their means are over the atoms. The mean bond length averages each kind of bond's median. The formation energy is from the elements' crystals and molecules, whose runs had their own cutoff and k-meshes, with no correction. The electrons' responses are plain r²SCAN's. The spectrum is of independent electrons on a finer mesh, with the empty bands raised by HSE06's shift. Tauc's line is fitted where α is 100,000 to 400,000 per cm. The index is at 1550 nm, from that spectrum alone. The index leaves out the defects' absorption, below the Tauc gap or under 0.25 eV in r²SCAN. A nearly gapless cell's index can be a fifth from the others'.", "check_against_measurements": {"summary": "Against measurements on chalcogenide films and glasses, this method's mean error, and its root-mean-square error in a change, were: density 3% low and 4% (32 cases, and 1 with no value); Young's modulus 14% low and 20% (32 cases); index 7% high and 11% (18 cases); dielectric constant κ 4% high and 24% (8 cases, and 2 with no value); Tauc gap 22% low and 29% (27 cases). Over amorphous materials of all sorts, they were 1% high and 2% for 50 bond lengths, and 1% high and 13% for 53 coordination numbers. Between like materials the Tauc gap did no better than predicting no change. There were too few cases to judge dielectric constant κ. No formation energy or thermal conductivity was compared.", "properties": {"density": {"bar": "met", "least_change_taken_as_resolved": "10%"}, "Young's modulus": {"bar": "missed, with an error in a change of 20%, against a bar of 13% and 44% for predicting no change", "least_change_taken_as_resolved": "22%"}, "refractive index": {"bar": "missed, with an error in a change of 11%, against a bar of 3.5% and 22% for predicting no change", "least_change_taken_as_resolved": "13%"}, "mean bond length": {"bar": "missed, with an error in a change of 2.7% among films, against a bar of 2% and 22% for predicting no change", "least_change_taken_as_resolved": "4%"}, "mean coordination number": {"bar": "missed, with an error in a change of 13% (15% among films), against a bar of 10% and 69% for predicting no change", "least_change_taken_as_resolved": "17%"}}, "failed": {"Tauc gap, between like materials": "an error in a change of 29%, against a bar of 9% and 24% for predicting no change"}}, "atoms_in_the_cell": {"As": 26, "Ge": 29, "Se": 30, "Te": 15}, "density_g_per_cm3": 4.772, "youngs_modulus_gpa": 23.009, "mean_coordination": 2.84, "mean_bond_length_angstrom": 2.496, "formation_energy_ev_per_atom": -0.025, "bulk_modulus_gpa": 16.692, "shear_modulus_gpa": 9.057, "failures": [], "structure_from_the_learned_potential": {"cubic_cell_side_angstrom": 14.157, "positions_angstrom": {"As": [[0.184, 8.38, 0.269], [0.227, 2.02, 3.469], [0.684, 5.271, 11.902], [13.139, 2.305, 10.429], [0.827, 1.632, 11.879], [8.232, 9.137, 4.767], [13.985, 13.736, 12.791], [2.43, 1.058, 4.25], [11.574, 6.885, 5.196], [3.607, 9.646, 13.457], [10.896, 9.485, 7.595], [6.263, 4.141, 2.1], [8.624, 3.683, 1.621], [0.02, 1.103, 8.517], [12.562, 12.536, 11.193], [5.938, 7.839, 11.571], [2.536, 7.788, 0.56], [2.216, 1.007, 9.91], [14.14, 4.446, 0.073], [7.853, 1.275, 1.112], [8.502, 6.797, 3.956], [7.072, 9.884, 10.733], [1.244, 6.089, 3.337], [3.553, 8.356, 11.303], [3.209, 1.876, 6.488], [7.463, 11.186, 2.376]], "Ge": [[7.392, 0.718, 10.753], [0.05, 6.155, 7.585], [2.762, 6.423, 12.672], [12.843, 10.022, 2.314], [8.639, 8.599, 7.124], [11.904, 2.328, 7.39], [11.458, 0.534, 10.792], [6.441, 2.984, 4.269], [7.978, 3.117, 11.117], [2.14, 13.332, 0.783], [10.592, 4.492, 12.673], [6.615, 9.39, 8.355], [0.036, 4.261, 4.492], [9.809, 11.793, 2.246], [13.474, 7.277, 12.398], [6.707, 12.647, 4.338], [1.472, 2.943, 1.549], [5.437, 6.907, 5.706], [13.628, 6.422, 1.624], [9.622, 0.875, 4.742], [3.143, 8.143, 7.776], [1.429, 11.882, 3.411], [8.778, 11.933, 12.578], [4.688, 3.38, 11.243], [11.873, 7.706, 2.872], [4.497, 12.383, 5.751], [11.185, 12.681, 7.461], [5.04, 11.271, 7.993], [11.452, 7.878, 9.397]], "Se": [[5.304, 1.231, 12.058], [4.207, 4.607, 13.233], [3.515, 12.023, 2.229], [1.836, 12.409, 12.771], [8.278, 4.454, 13.45], [2.773, 10.399, 8.218], [10.353, 0.616, 8.641], [10.193, 3.751, 10.442], [13.732, 7.732, 5.885], [3.038, 7.453, 5.544], [11.223, 6.737, 13.126], [12.969, 9.014, 10.833], [1.614, 6.938, 9.158], [8.714, 3.074, 5.031], [2.898, 4.66, 2.347], [9.692, 7.351, 1.94], [6.388, 4.484, 10.014], [2.972, 1.423, 0.49], [12.294, 5.693, 8.862], [8.489, 13.325, 5.882], [11.824, 4.53, 4.732], [0.835, 4.072, 6.744], [0.048, 13.095, 1.89], [11.909, 0.939, 5.373], [2.891, 3.297, 9.653], [10.045, 11.171, 9.062], [5.083, 0.436, 6.705], [5.857, 9.278, 4.99], [5.31, 7.341, 8.449], [0.769, 9.671, 3.665]], "Te": [[13.801, 12.667, 8.886], [5.401, 11.947, 10.558], [5.958, 8.656, 14.065], [6.765, 12.502, 0.209], [1.419, 13.244, 5.649], [10.779, 11.017, 14.146], [4.822, 3.927, 6.048], [9.545, 0.522, 12.655], [12.112, 2.804, 13.978], [9.11, 7.177, 10.337], [6.126, 6.646, 2.819], [11.343, 11.246, 4.22], [10.081, 0.348, 2.17], [5.933, 0.745, 2.983], [8.662, 6.087, 7.8]]}}, "structure_relaxed_by_dft": {"cubic_cell_side_angstrom": 14.263, "positions_angstrom": {"As": [[0.149, 8.401, 0.305], [0.27, 2.095, 3.517], [0.711, 5.288, 12.091], [13.288, 2.356, 10.419], [0.978, 1.51, 11.733], [8.375, 9.192, 4.811], [14.058, 13.893, 12.777], [2.441, 1.113, 4.298], [11.717, 6.868, 5.251], [3.52, 9.789, 13.517], [11.01, 9.554, 7.713], [6.348, 4.166, 2.063], [8.709, 3.665, 1.551], [13.824, 1.435, 8.26], [12.649, 12.701, 11.136], [6.0, 7.954, 11.776], [2.538, 7.925, 0.568], [2.543, 0.632, 10.125], [14.198, 4.431, 0.094], [7.872, 1.24, 1.015], [8.645, 6.793, 4.087], [7.081, 10.071, 10.951], [1.324, 6.148, 3.376], [3.606, 8.421, 11.405], [3.251, 1.916, 6.561], [7.491, 11.194, 2.349]], "Ge": [[7.432, 0.758, 11.032], [0.12, 6.234, 7.67], [2.795, 6.493, 12.825], [12.909, 10.054, 2.264], [8.736, 8.705, 7.217], [11.503, 2.324, 7.473], [11.534, 0.612, 10.781], [6.496, 2.927, 4.192], [8.093, 3.181, 11.235], [2.023, 13.419, 0.771], [10.718, 4.511, 12.752], [6.753, 9.565, 8.533], [0.135, 4.326, 4.559], [9.843, 11.81, 2.188], [13.581, 7.303, 12.518], [6.659, 12.683, 4.271], [1.484, 2.986, 1.543], [5.604, 7.049, 5.835], [13.767, 6.423, 1.662], [9.668, 0.771, 4.709], [3.237, 8.274, 7.854], [1.325, 12.026, 3.446], [8.83, 12.047, 12.63], [4.788, 3.39, 11.429], [12.013, 7.716, 2.926], [4.468, 12.496, 5.825], [11.181, 12.749, 7.57], [5.14, 11.426, 8.091], [11.594, 7.927, 9.502]], "Se": [[5.67, 1.473, 12.628], [4.283, 4.709, 13.384], [3.429, 12.173, 2.263], [1.69, 12.387, 12.923], [8.403, 4.549, 13.525], [2.85, 10.545, 8.208], [10.16, 0.499, 8.801], [10.337, 3.807, 10.514], [13.884, 7.737, 5.895], [3.156, 7.48, 5.657], [11.331, 6.75, 13.249], [13.096, 9.062, 10.979], [1.686, 7.074, 9.23], [8.766, 2.973, 4.986], [2.923, 4.727, 2.292], [9.818, 7.324, 2.047], [6.489, 4.541, 10.182], [2.851, 1.402, 0.393], [12.481, 5.759, 8.977], [8.494, 13.286, 5.776], [12.019, 4.543, 4.657], [0.86, 4.123, 6.848], [14.211, 13.267, 1.918], [11.87, 0.886, 5.464], [3.137, 2.892, 9.75], [10.13, 11.193, 9.226], [5.144, 0.46, 6.663], [6.002, 9.396, 5.063], [5.412, 7.508, 8.551], [0.693, 9.813, 3.713]], "Te": [[13.771, 13.0, 8.807], [5.359, 12.086, 10.706], [5.844, 8.8, 14.259], [6.823, 12.527, 0.182], [1.364, 13.424, 5.657], [10.756, 10.962, 14.167], [4.766, 3.955, 5.821], [9.687, 0.556, 12.745], [12.162, 2.768, 14.018], [9.231, 7.243, 10.426], [6.351, 6.653, 2.787], [11.41, 11.317, 4.168], [10.096, 0.272, 2.137], [5.954, 0.693, 2.876], [8.733, 6.191, 7.908]]}}, "run_times": ["melt and quench on a learned NEP in LAMMPS, and an anneal on PET-MAD-S 1.6, 6 runs (100 atoms): 1,023 to 1,179 s each on 4 vCPUs (AMD EPYC).", "r²SCAN+rVV10 relaxation in VASP, 6 runs (100 atoms): 397 to 1,975 s each on 16 vCPUs (AMD EPYC).", "r²SCAN response to a field in VASP, 3 runs (100 atoms): 2,522 to 2,717 s each on 16 vCPUs (AMD EPYC).", "r²SCAN+rVV10 force constants in VASP, 3 runs (100 atoms): 473 to 813 s each on 16 vCPUs (AMD EPYC, Intel Xeon).", "r²SCAN+rVV10 elastic constants in VASP, 6 runs (100 atoms): 595 to 1,198 s each on 16 vCPUs (AMD EPYC, Intel Xeon).", "HSE06 levels in VASP, 4 runs (100 atoms): 156 to 281 s each on 16 vCPUs (AMD EPYC, Intel Xeon).", "r²SCAN optical spectrum in VASP, 4 runs (100 atoms): 493 to 697 s each on 16 vCPUs (AMD EPYC).", "r²SCAN response to a field in VASP, with no result: 103 s on 16 vCPUs (AMD EPYC)."]}